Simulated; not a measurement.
{"formula": "V2O3(SeO3)2", "space_group": "P2_1/c", "property": "point defect", "of": {"defect": "interstitial O"}, "method": {"name": "r²SCAN+rVV10 supercell at one k-point, searched from several starting structures in PBEsol, corrected for its size, and set against HSE06's band edges", "program": "VASP 6.6.1, with our DFT code for the band edges and the permittivity, and pydefect 0.10.1 for the correction"}, "notes": ["Charges from +4 to −2 were calculated, in a supercell of 104 atoms whose images lie 9.9 Å apart. There, at one mean-value k-point, away from Γ, VASP relaxed 23 defect structures with PBEsol, and then, with r²SCAN+rVV10, the best at each charge that the defect held. A relaxation stops, often at its first step in the second functional, once it is predicted to gain under 4 meV more in the first or 8 meV in the second, and that gain is counted. One that runs out of steps may have up to 50 meV left. The size correction (after Kumagai and Oba) uses a static permittivity of 5 to 26 by axis.", "The remaining notes are on the crystal's structure and ground state.", "In our tests on thirteen oxides of pentavalent V, the gap in r²SCAN was from 13% narrower than the measured one to 30% wider, and more often wider."], "caution": "Some of these results are doubtful; see the notes after them.", "structure": {"cell": {"a": 7.046, "b": 7.008, "c": 13.91, "beta": 101.2}, "sites": [["V", "4e", 0.0385, 0.1688, 0.4253], ["V", "4e", 0.388, 0.1286, 0.6313], ["Se", "4e", 0.0435, 0.72, 0.3581], ["Se", "4e", 0.4016, 0.6787, 0.6266], ["O", "4e", 0.0643, 0.537, 0.8412], ["O", "4e", 0.0918, 0.6967, 0.4829], ["O", "4e", 0.1708, 0.1707, 0.8932], ["O", "4e", 0.1864, 0.0618, 0.5305], ["O", "4e", 0.2023, 0.7355, 0.1656], ["O", "4e", 0.2025, 0.1924, 0.1654], ["O", "4e", 0.4672, 0.0974, 0.766], ["O", "4e", 0.4717, 0.7281, 0.4073], ["O", "4e", 0.4924, 0.1029, 0.3867]], "relaxed_in": "r²SCAN+rVV10", "starting_structure": "a calculated one from the Materials Project"}, "values": {"host_band_gap_eV": 3.3, "stable_charges": null, "transition_levels": [{"charges": "+4/+3", "above_valence_band_eV": 0.02, "below_conduction_band_eV": 3.28}, {"charges": "+3/+2", "above_valence_band_eV": null, "below_conduction_band_eV": null}, {"charges": "+2/0", "above_valence_band_eV": null, "below_conduction_band_eV": null}], "formation_energy_with_fermi_level_at_valence_band_top_eV": {"+4": -0.31, "+3": -0.29, "+2": null, "+1": 1.25, "0": 1.88}, "formation_energy_with_fermi_level_in_mid_gap_eV": 1.88, "growth_for_these_energies": {"favours_the_defect": "most", "chemical_potentials_from_elements_at_0_K_eV": {"O": -1.1}, "in_equilibrium_with": ["O₂ gas at 1000 K and 1 bar"]}, "opposite_growth": {"chemical_potentials_from_elements_at_0_K_eV": {"O": -1.19}, "in_equilibrium_with": ["elemental Se", "solid V₂O₅ from our own calculations"], "adds_to_formation_energy_eV": 0.09}, "unpaired_electrons": {"+4": 0, "+3": 1, "+2": 0, "0": 0}}, "ground_state": {"method": "r²SCAN+rVV10", "program": "our DFT code", "energy_above_hull_meV_per_atom": 0, "magnetic_order": "none"}, "notes_on_the_results": {"notes": ["Aligned by the mean electrostatic potential, HSE06's valence-band top lies 0.55 eV below r²SCAN+rVV10's, and its conduction-band bottom 0.56 eV above r²SCAN+rVV10's, whose gap is 2.20 eV with the supercell's settings. Unless it is said below, a deep level stays put while those edges move, so its depth changes by that edge's shift.", "At a charge of −2, it has 1 Se at 1.62 Å. At a charge of 0, it has 1 Se at 1.59 Å. At a charge of +3, with one unpaired electron and 73% of the atoms' spin on two O, it has 2 O at 1.33 to 1.39 Å, and 2 O atoms have moved 0.6 to 0.7 Å off their sites. At a charge of +4, it has 2 O at 1.25 to 1.38 Å, and one O atom has moved 1.1 Å off its site.", "From its element at 0 K, whatever else that would form, it costs 1.10 eV less.", "The following capture's numbers are only for information, and aren't settled, since the energy of one of its two charges isn't. At a charge of +3 the defect can capture an electron from the conduction-band bottom, which frees 2.30 eV. The atoms then move, by 4.6 amu^½ Å in mass-weighted distance, and give 0.82 eV to phonons, so the emission peaks at 1.48 eV. Of that relaxation, 0.08 eV is the correction for the cell's size, mostly for the ions' polarisation beyond it. The motion and its forces are only those within the cell. By the forces that set off that motion, the phonons' mean energy is 64 meV, and so the Huang–Rhys factor is 13. That makes the band 0.54 eV wide at half its height in the cold, and 0.59 eV at 300 K. The two states' parabolas cross 0.67 eV up, which is the classical barrier to capture without light. Any error in HSE06's gap passes into these energies. This capture is at the level (+3/+2), 1.00 eV above the valence-band top and 2.30 eV below the conduction-band bottom. That isn't among the levels above, since the state at a charge of +2 misses being stable by 0.28 eV where it comes nearest. In that state, it has 2 O at 1.40 to 1.46 Å, and one O atom has moved 0.9 Å off its site.", "That near the valence-band top, and at so high a charge, (+4/+3) may not lie in the gap at all, given the error of the correction for the cell's size. Not every starting structure settled in the search for a distortion that traps a hole at a charge of −2, so a lower state at a charge of −1 may have been missed.", "These further numbers aren't settled. At a charge of −1 the search for a trapped hole found one that is bound by 2.04 eV, but its level reached the gap's other edge, where this method can't follow it. The distortion that traps the hole costs 0.83 eV, so that its light would peak at 0.44 eV.", "At a charge of −2, but for the move of the conduction-band bottom to HSE06's, electrons are bound hardly more deeply than in the perfect crystal, if at all, and may lie on the host. So that charge isn't counted. The closed shell at a charge of +2 came out unstable beside a stable open one, from whose structure it wasn't started. So a lower form or spin of it may have been missed, and its energy and levels aren't settled. Whether a charge more negative than 0 is stable isn't known, since that turns on an energy that this method can't give.", "These numbers aren't settled, and are only for information. The charges that came out stable are +4, +3, 0 and −2. With the Fermi level at the valence-band top, the formation energy came out at 0.71 eV at a charge of +2, 5.28 eV at −1 and 7.41 eV at −2. Counted from the valence-band top, the runs put the level (+3/0) at 0.72 eV and the level (0/−2) at 2.77 eV.", "O₂ is taken as no richer than at 1000 K and 1 bar, and all else is at 0 K. With the Fermi level less than 0.10 eV above the valence-band top its energy is below zero, so it would form until it had pushed the Fermi level back.", "The size correction reaches 1.9 eV, so the energy at a charge of +4 is less sure. The level (+4/+3) lies inside r²SCAN's own valence band, and would leave the gap if it moved with that edge to HSE06's. By this method, the last hole at a charge of +4 is bound hardly more deeply, if at all, than one that traps itself in the perfect crystal, which gains 0.55 eV with its self-interaction avoided. So it may belong or pass to the host, and that charge may not be stable. Each charge's spin was chosen at a k-point that splits degenerate levels, and in PBEsol unless another came close there, so a higher one may be the true one. Only its likeliest places were calculated, so a lower one may have been missed. Only the nearest neighbours are listed, so longer bonds may be left out. In such a compound of V, HSE06's gap may be too wide as well as too narrow, and the levels' depths err with it. The edges' error also passes into the formation energies of charged states, and of those with a shallow or localised carrier.", "The remaining notes are on the crystal's structure and ground state.", "Learned potentials relaxed some other structures of this formula and put them higher, and DFT didn't calculate them, so one may still be lower."], "on_the_method": {"known_error": "This sort of defect wasn't checked systematically, but donors' levels deeper than 0.1 eV were 0.4 eV from measured ones on average, and anion vacancies' 0.6 eV; formation energies were 0.5 eV off for Schottky and Frenkel pairs, nearly all in halides, and a like calculation of neutral oxygen vacancies was 0.8 eV off."}}, "run_times": {"this_property": ["Our DFT code, r²SCAN single point, 2 runs (52 atoms): 10 s (18 k-points) and 24 s (72 k-points) on 16 vCPUs (AMD EPYC).", "Our DFT code, r²SCAN single point with band energies, 3 runs (52 atoms): from 13 s (18 k-points, bands at 5 k-points) to 37 s (18 k-points, bands at 66 k-points) on 16 vCPUs (AMD EPYC), summing to 64 s.", "Our DFT code, HSE06 single point (52 atoms, 18 k-points): 4.8 min on 32 vCPUs (AMD EPYC).", "Our DFT code, r²SCAN DFPT Γ-point phonons, permittivity and Born charges with their ground state (52 atoms, 24 k-points, further k-points of its own for the field's response): 5.8 min on 16 vCPUs (AMD EPYC).", "pydefect, finite-size charge corrections, 31 runs: 2 to 13 s each on 4 vCPUs (AMD EPYC), summing to 2.1 min.", "Its runs, timed or not, include those on the perfect crystal, and any on an element, but not those behind its hull of competing phases."]}}